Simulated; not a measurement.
{"formula": "CuMgO2", "space_group": "I4_1/amd", "property": "Bader charges", "method": {"name": "r²SCAN+U (U = 3 eV on Cu), with Bader's analysis of the density", "program": "our DFT code", "known_error": "In our tests on over 100 crystals, our DFT code's and VASP's mean charges of an element differed by 0.01 e in the median, and by about 0.3 e at most, in perchlorates, where our DFT code's match a calculation with all the electrons."}, "notes": ["A Bader charge is not an oxidation state: in a salt it's usually smaller, and in an alloy it also counts how the atoms share the space.", "Our own script averages the atoms' charges, and gives any maximum of the density on a bond between two like atoms of a non-metal or metalloid to those atoms.", "The remaining notes are on the crystal's structure and ground state.", "In our tests on ten oxides and oxychlorides of divalent Cu, the gap in r²SCAN with a U missed measured ones by 0.4 eV on average, and was from 1.0 too narrow to 0.4 too wide.", "r²SCAN+U can choose the wrong magnetic order, or give one to a crystal that really has none."], "values": {"mean_charges_e": {"Cu": 1.14, "Mg": 1.75, "O": -1.44}, "mean_basin_volumes_Å3": {"Cu": 9.3, "Mg": 4.4, "O": 12.2}}, "structure": {"origin_choice": 2, "cell": {"a": 4.028, "c": 9.375}, "sites": [["Cu", "4a", 0, 0.75, 0.125], ["Mg", "4b", 0, 0.25, 0.375], ["O", "8e", 0, 0.25, 0.1412]], "relaxed_in": "r²SCAN+U (U = 3 eV on Cu)", "starting_structure": "a calculated one from the Alexandria database"}, "ground_state": {"method": "r²SCAN+U", "program": "our DFT code", "energy_above_hull_meV_per_atom": 49, "magnetic_order": "antiferromagnetic"}, "notes_on_the_results": {"notes": ["The remaining notes are on the crystal's structure and ground state.", "Another structure of this formula, one from the Materials Project in space group Cmme, lies 20 meV per atom below the crystal."]}, "run_times": {"this_property": ["Our DFT code, r²SCAN+U single point with Bader charges (16 atoms, 240 k-points, spin-polarised): 35 s on 16 vCPUs (AMD EPYC)."]}}